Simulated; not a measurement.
{"material": "amorphous Sn₆₅Al₂₆Mg₉ oxide", "nominal_atomic_percent": {"Al": 9.35, "Mg": 3.24, "O": 64.03, "Sn": 23.38}, "how_its_cells_were_made": "The learned potential PET-MAD-S 1.6 cooled 6 melts of about 100 atoms (starting temperature 3300 to 3800 K) at 72 to 83 K/ps, with its pressure corrected to DFT's, to 45% of their starting temperature, and then to 300 K in a few ps. VASP, in r²SCAN+rVV10 without spin, then relaxed each glass's atoms and volume at 0 K. Springs kept the hot anions from pairing. So fast a quench leaves more disorder than a real glass has, and the composition may really crystallise or unmix.", "cell": "Number 4 of 6. One cell's values scatter about the glass's.", "atoms_in_the_cell": {"Al": 10, "Mg": 3, "O": 64, "Sn": 23}, "structure": {"method": "A learned potential's quench, last relaxed in r²SCAN+rVV10 by our DFT code.", "cubic_cell_side_angstrom": 10.622, "positions_angstrom": {"Al": [[9.38, 9.42, 9.24], [9.85, 3.01, 9.8], [2.96, 2.99, 5.2], [7.24, 0.0, 3.49], [7.48, 1.54, 10.21], [6.2, 4.79, 9.45], [4.71, 2.32, 7.66], [9.01, 10.43, 6.09], [9.3, 2.28, 2.21], [10.34, 8.15, 6.43]], "Mg": [[1.95, 2.06, 2.05], [4.58, 9.98, 9.24], [9.16, 7.35, 2.72]], "O": [[9.42, 9.43, 7.46], [10.15, 9.46, 5.13], [8.36, 7.77, 9.04], [6.31, 5.94, 7.95], [8.32, 2.41, 8.88], [4.14, 8.33, 3.08], [1.57, 8.74, 6.84], [7.54, 10.0, 5.28], [10.61, 8.23, 10.01], [5.32, 8.67, 0.06], [6.14, 9.25, 7.78], [5.94, 3.54, 8.24], [4.09, 0.48, 7.49], [9.05, 4.52, 6.96], [6.94, 4.28, 5.62], [6.49, 3.22, 0.22], [2.63, 3.43, 3.53], [6.86, 8.9, 2.94], [0.08, 2.79, 8.07], [0.19, 8.5, 2.53], [1.18, 0.88, 6.96], [0.27, 3.12, 2.16], [9.95, 3.88, 4.66], [2.72, 5.58, 0.96], [3.24, 2.67, 8.69], [8.74, 7.21, 6.19], [2.53, 8.28, 1.05], [6.17, 7.14, 5.62], [5.41, 3.49, 2.56], [7.38, 5.54, 0.01], [1.58, 3.68, 6.15], [6.7, 0.58, 1.75], [10.08, 6.39, 4.19], [8.25, 3.54, 2.77], [8.95, 1.56, 6.19], [0.7, 1.4, 4.23], [9.88, 4.85, 9.53], [0.95, 0.33, 1.66], [4.55, 5.3, 9.85], [8.05, 10.35, 10.07], [8.39, 7.98, 1.07], [4.72, 5.57, 4.18], [4.32, 3.42, 6.21], [5.25, 6.21, 1.76], [4.22, 9.36, 5.49], [9.97, 5.89, 1.57], [2.68, 0.0, 9.81], [6.26, 1.57, 6.91], [3.44, 3.06, 0.97], [1.08, 2.84, 10.3], [0.49, 6.64, 7.08], [9.01, 2.12, 0.5], [2.03, 5.95, 3.4], [3.52, 6.24, 6.44], [3.69, 0.77, 2.01], [1.91, 5.38, 8.77], [0.06, 0.12, 9.54], [5.67, 0.97, 10.01], [5.71, 0.59, 4.21], [3.41, 7.99, 9.13], [3.22, 1.21, 5.0], [2.07, 9.6, 4.05], [8.93, 0.64, 3.08], [7.5, 6.09, 3.31]], "Sn": [[9.22, 6.57, 10.45], [3.77, 4.74, 2.58], [5.77, 10.43, 6.21], [0.11, 2.38, 5.82], [3.99, 10.37, 3.63], [7.2, 7.62, 7.4], [5.21, 5.3, 6.19], [6.96, 4.6, 1.8], [1.56, 1.42, 8.89], [8.58, 5.4, 5.11], [4.07, 7.07, 0.21], [2.08, 7.86, 2.96], [0.29, 4.77, 7.73], [6.99, 9.34, 0.84], [7.64, 2.99, 7.11], [0.28, 4.86, 3.08], [5.78, 7.23, 3.61], [2.79, 4.14, 10.06], [5.13, 1.91, 1.14], [2.59, 10.34, 6.22], [0.15, 10.33, 3.4], [1.26, 9.62, 0.19], [2.41, 7.1, 7.72]]}}, "density": {"method": "The volume that VASP's r²SCAN+rVV10 gave after the learned potential's quench.", "known_error": "It was 4% from the measured density (root mean square) in 45 oxide glasses and dense films.", "g_per_cm3": 5.68}, "thermal_conductivity": {"method": "Calculated by the harmonic theory of Allen and Feldman, in r²SCAN+rVV10 without spin, by our plane-wave PAW DFT code. That relaxed the cell's atoms again at its volume, to 0.003 eV/Å, and found its force constants by perturbation theory, at 500 eV and Γ. They were interpolated to 4×4×4 wavevectors, with the long-ranged forces of the Born charges. A mode's diffusivity sums its couplings to the others by the heat flux, and we gave that sum's delta function a Gaussian's standard deviation of 1.2 meV, which is four spacings of the lower half of the modes. The modes have Bose–Einstein statistics, and the structure is frozen at every temperature. Anharmonicity, the long free paths of sound waves, any electrons' heat and a film's interfaces are left out.", "known_error": "It usually reads low, and it failed its check on films. For about 55 bulk oxide glasses at room temperature, it gave a median 0.8 of the measured value, and 0.65 to 1.1 for eight in ten. About a quarter of those were measured as diffusivities, which we multiplied by our own heat capacities. For 19 oxide and nitride films the median was 0.8 too, but that range was 0.5 to 1.6, and it predicted the changes between one laboratory's films no better than assuming none. In–Zn and In–Ga–Zn oxides read 0.45 to 0.75, and no oxide of Hf or Zr could be checked. Other temperatures are nearly unchecked, and the cold values can be much lower still, as Si₃N₄'s was at 100 K.", "at_300_k_w_per_m_k": 0.878, "along_x_y_and_z_at_300_k_w_per_m_k": [0.881, 0.882, 0.87], "by_temperature_w_per_m_k": {"100 K": 0.426, "150 K": 0.596, "200 K": 0.722, "250 K": 0.813, "300 K": 0.878, "400 K": 0.96, "500 K": 1.01, "600 K": 1.03}}, "dielectric_response": {"method": "Perturbation theory in r²SCAN+rVV10 by our DFT code, on a shifted 2×2×2 mesh, with the ions' part from the harmonic modes at Γ. One soft mode can dominate that part in a cell.", "known_error": "These weren't themselves checked against measurements. In 356 oxide cells both constants were a median 2% above those of a method in VASP, whose static constant erred by about 25% against measured oxides. That one was 1.6 to 1.8 times too high for five of nine films with much La or Zr, and only 0.4 to 0.6 of the four highest measured constants, those of Nb₂O₅, SrTa₂O₆, LaLuO₃ and a bismuth borate.", "electronic_dielectric_constant": 3.8, "static_dielectric_constant": 12.5, "mean_born_charges_e": {"Al": 3.01, "Mg": 2.2, "O": -2.01, "Sn": 4.01}}, "run_times": ["r²SCAN+rVV10 relaxation, perturbation theory with a field and Allen–Feldman sums in our DFT code (100 atoms): 500 s on 16 vCPUs (AMD EPYC)."]}